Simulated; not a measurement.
{"material": "amorphous SiO₂/largely crystalline HfO₂ with an oxide layer of 75% Mo and 25% Ge", "family": "dipole layers between amorphous silica and largely crystalline hafnia", "design": {"dopant": "Ge", "codopant": "Mo", "share": 75}, "added_cations_1e14_per_cm2": {"Ge": 1.81, "Mo": 5.44}, "method": "Learned potentials made this structure. NEP89 quenched the two films, and PET-MAD relaxed them, and then, with every mass set to 25 u, melted the middle of the stack at 5000 K, held it at 3200 K for 4.5 ps, cooled it to 1400 K in 9 ps and then to 100 K, and relaxed it. r²SCAN at 500 eV (PAW, Γ point, dipole correction) then relaxed it for up to 12 steps, towards 0.12 eV/Å. Atoms tagged 0 stayed where the potentials put them, and those tagged 2 moved as one body. The undoped stacks' and crystalline oxides' values were calculated beforehand in the DFT code, with the same PAW files. A threshold shift is the vacuum step of a blank, which is the same stack with a layer of HfO₂, less this stack's.", "check_against_measurements": "This method missed its check: for six elements, differences between mean shifts were 0.32 V off, where 0.25 was allowed and predicting no change gives 0.44. That supports a large change's direction, and not its size. The other quantities are unchecked. No measured shift was compared for Ge. No measured shift was compared for Mo.", "limits": "There is no silicon channel, gate metal or fixed charge, and the layer was put at the interface by hand. The potentials have no explicit long-range electrostatics. PET-MAD's energies favour large dipoles more than r²SCAN's do, so it probably exaggerates differences between layers. The slab's free faces can set its gap. The melt's height is fixed by an assumed volume for each oxide, which the added thickness mostly repeats.", "note": "This is one small glass. Its step scatters from glass to glass by 0.6 to 1.2 V, depending on the layer, so only the mean of many is a prediction. A state's shares are as the DFT code divides it among the atoms, and another division would give other shares.", "zero_of_the_shifts": "The blank only adds HfO₂ to HfO₂, which should shift nothing, yet its vacuum step lies 0.26 ± 0.05 V from that of the stack with no layer, for an unknown cause. So the zero of these shifts is unsure by about that much, and those from the blank were mostly more negative than the measured ones. This layer's mean shift is negative from the blank and positive from the stack with no layer, so the calculation doesn't show which way it moves a threshold.", "threshold_shift_of_all_cells_V": {"mean": -0.179, "standard_error": 0.084, "cells": 123, "mean_from_the_stack_with_no_layer": 0.086}, "r2SCAN": {"vacuum_step_hafnia_less_silica_eV": -0.113, "slab_gap_eV": 1.066, "highest_filled_state_shares": {"O": 0.95, "Si": 0.0, "Hf": 0.05, "Ge": 0.0, "Mo": 0.0}, "lowest_empty_state_shares": {"O": 0.38, "Si": 0.02, "Hf": 0.0, "Ge": 0.0, "Mo": 0.6}, "threshold_shift_V": -0.771, "largest_force_left_eV_per_angstrom": 2.222, "dopants": {"Ge": {"effective_coordination_number": 3.96, "oxygen_bond_angstrom": 1.735, "share_of_its_oxygens_on_Si": 0.5, "share_of_its_oxygens_on_Hf": 0.12}, "Mo": {"effective_coordination_number": 3.92, "oxygen_bond_angstrom": 1.776, "share_of_its_oxygens_on_Si": 0.09, "share_of_its_oxygens_on_Hf": 0.41}}, "Si_O_Si_bridges": 45, "oxygens_on_one_Si": 6, "O_O_bonds": 0}, "structure_from_the_learned_potentials": {"cell_angstrom": [10.5, 10.5, 30.0], "elements": "O Si O O O O Si O O O Si O O Si O O Si Si Si O O Si O O O Si Si O Si O O O Si O O Si Si O O Si O Si O Si O O O O Si Si O O Si O O Si O O Si O O O O O O O Si O O O Si O O O Hf O O O O O Hf O O Hf O O Hf O O O Hf O O O Hf O O O Hf O Hf O O O O O O O O O O O Hf O O Hf Hf Hf O O Hf O O Hf Hf Hf Hf Hf Hf Hf O O O Hf Hf Hf O O O O O O Hf O O O O O O O Ge Mo O O O O O Mo O O Mo O Mo O O O Ge O O Mo Mo O O O", "tags": "010010001011001101110100101100110100100110001000000100100001011101101111112212221112112212212112212111222112122222112122222121222111111121111212111111111111111111111111111111", "positions_angstrom": [[7.891, 5.193, 6.183], [9.312, 1.956, 10.31], [6.822, 0.282, 7.913], [1.609, 0.13, 7.864], [1.949, 1.521, 10.107], [0.536, 1.276, 5.742], [8.693, 3.921, 6.847], [8.406, 7.182, 7.884], [3.136, 9.756, 11.887], [0.491, 7.145, 7.777], [8.781, 4.648, 9.947], [7.834, 1.795, 9.711], [2.058, 3.404, 5.233], [9.74, 7.282, 8.823], [9.516, 6.082, 9.946], [7.031, 8.813, 9.742], [4.563, 2.6, 8.122], [3.069, 0.58, 12.844], [3.13, 5.206, 11.308], [7.243, 4.532, 10.444], [5.439, 8.671, 7.616], [9.862, 8.24, 11.606], [3.94, 5.146, 5.094], [1.858, 6.798, 5.504], [2.828, 5.702, 9.803], [4.308, 0.776, 5.793], [6.012, 5.546, 10.645], [0.335, 9.262, 12.404], [6.03, 9.64, 8.767], [7.02, 7.79, 5.71], [5.535, 8.92, 11.863], [3.842, 1.713, 11.992], [7.302, 1.797, 8.179], [10.023, 8.426, 9.973], [4.41, 7.724, 5.349], [0.564, 7.515, 6.18], [6.922, 8.315, 11.288], [9.622, 7.086, 5.552], [4.414, 2.258, 5.044], [3.063, 2.464, 10.8], [1.538, 1.102, 13.055], [1.221, 1.483, 8.666], [6.127, 2.892, 8.22], [3.434, 6.524, 5.83], [4.742, 5.029, 11.527], [3.928, 3.719, 7.167], [5.436, 10.142, 5.436], [4.317, 1.161, 7.385], [8.194, 6.815, 6.304], [3.628, 3.622, 5.578], [8.135, 2.38, 6.895], [2.511, 6.237, 12.402], [0.884, 2.815, 6.162], [3.536, 6.479, 7.44], [10.167, 1.451, 9.038], [1.424, 10.497, 6.242], [8.848, 4.271, 8.408], [2.868, 0.084, 5.505], [5.616, 8.594, 6.0], [9.607, 3.5, 10.744], [0.703, 9.109, 5.923], [6.742, 6.735, 11.436], [2.397, 3.78, 11.458], [4.877, 10.277, 9.742], [10.112, 3.799, 6.074], [4.053, 2.841, 9.613], [3.892, 6.631, 9.001], [1.507, 2.741, 7.679], [5.401, 6.046, 9.223], [8.331, 8.624, 12.022], [4.278, 9.238, 10.864], [3.796, 8.007, 9.908], [10.318, 3.274, 20.939], [9.752, 8.665, 20.537], [10.094, 0.566, 23.426], [8.347, 9.95, 23.139], [0.614, 2.851, 18.504], [6.595, 9.628, 24.951], [8.346, 7.226, 22.947], [8.342, 1.977, 22.94], [9.9, 10.065, 19.238], [2.858, 3.233, 20.5], [3.208, 10.478, 16.996], [4.844, 8.481, 24.528], [1.462, 5.429, 19.256], [6.586, 3.321, 21.108], [1.343, 8.482, 24.532], [1.343, 4.704, 23.142], [2.562, 6.837, 14.953], [4.844, 9.951, 23.137], [8.343, 3.228, 24.526], [4.714, 0.825, 19.378], [8.344, 4.702, 23.14], [6.549, 0.854, 21.276], [10.171, 4.788, 19.617], [3.095, 1.935, 24.895], [3.098, 7.187, 24.904], [6.576, 1.598, 17.792], [6.594, 5.815, 23.431], [5.286, 9.07, 18.432], [3.302, 9.928, 18.956], [3.407, 8.645, 20.422], [4.842, 4.703, 23.14], [6.591, 7.187, 24.899], [6.593, 1.936, 24.894], [3.1, 0.877, 21.356], [3.53, 5.896, 21.215], [4.84, 7.228, 22.944], [6.53, 4.445, 17.291], [4.842, 1.977, 22.94], [10.09, 1.934, 24.898], [1.343, 9.952, 23.139], [3.093, 0.566, 23.425], [1.34, 7.23, 22.949], [3.73, 0.47, 14.31], [6.624, 4.771, 19.674], [8.345, 8.48, 24.53], [6.599, 7.652, 17.91], [3.092, 9.628, 24.952], [1.34, 1.979, 22.942], [4.842, 3.228, 24.526], [10.096, 9.627, 24.955], [10.091, 7.185, 24.908], [4.845, 7.458, 20.887], [10.093, 5.818, 23.434], [1.36, 1.813, 20.795], [1.342, 3.23, 24.528], [6.596, 0.565, 23.424], [3.092, 5.818, 23.432], [4.75, 2.226, 20.829], [1.396, 0.243, 19.325], [4.353, 2.56, 16.212], [10.025, 0.537, 17.218], [8.42, 2.298, 20.869], [8.317, 7.425, 20.871], [3.302, 4.949, 19.508], [6.593, 4.376, 24.953], [6.597, 6.03, 21.322], [5.179, 6.381, 19.1], [9.707, 5.93, 21.162], [9.556, 3.058, 16.152], [10.093, 4.375, 24.956], [6.579, 10.326, 19.505], [3.092, 4.376, 24.955], [3.361, 5.279, 17.277], [8.379, 0.904, 19.425], [10.014, 5.628, 17.463], [6.89, 0.732, 13.0], [7.9, 9.117, 18.485], [8.028, 7.345, 16.379], [3.251, 1.187, 15.842], [7.638, 0.82, 14.499], [5.195, 7.221, 16.325], [1.705, 2.028, 15.78], [4.958, 3.644, 19.216], [0.069, 7.262, 15.05], [6.577, 8.647, 20.775], [1.125, 6.364, 13.67], [0.778, 4.784, 13.998], [7.01, 2.483, 15.213], [9.762, 7.164, 16.697], [7.008, 10.083, 15.46], [3.475, 6.861, 16.547], [10.093, 0.774, 21.229], [10.362, 6.846, 12.345], [8.36, 3.769, 19.349], [10.486, 0.398, 12.841], [9.494, 0.56, 14.278], [7.856, 6.465, 19.074], [0.229, 2.116, 16.925], [6.082, 2.853, 16.757], [9.495, 1.047, 11.603], [10.382, 8.412, 17.741], [2.793, 7.982, 17.675]]}, "structure_after_r2SCAN": {"cell_angstrom": [10.5, 10.5, 30.0], "elements": "O Si O O O O Si O O O Si O O Si O O Si Si Si O O Si O O O Si Si O Si O O O Si O O Si Si O O Si O Si O Si O O O O Si Si O O Si O O Si O O Si O O O O O O O Si O O O Si O O O Hf O O O O O Hf O O Hf O O Hf O O O Hf O O O Hf O O O Hf O Hf O O O O O O O O O O O Hf O O Hf Hf Hf O O Hf O O Hf Hf Hf Hf Hf Hf Hf O O O Hf Hf Hf O O O O O O Hf O O O O O O O Ge Mo O O O O O Mo O O Mo O Mo O O O Ge O O Mo Mo O O O", "tags": "010010001011001101110100101100110100100110001000000100100001011101101111112212221112112212212112212111222112122222112122222121222111111121111212111111111111111111111111111111", "positions_angstrom": [[7.891, 5.193, 6.183], [9.32, 1.931, 10.294], [6.822, 0.282, 7.913], [1.609, 0.13, 7.864], [1.954, 1.483, 10.096], [0.536, 1.276, 5.742], [8.693, 3.921, 6.847], [8.406, 7.182, 7.884], [3.071, 9.638, 11.829], [0.491, 7.145, 7.777], [8.796, 4.631, 9.953], [7.834, 1.798, 9.705], [2.058, 3.404, 5.233], [9.74, 7.282, 8.823], [9.54, 6.059, 9.916], [7.035, 8.832, 9.741], [4.563, 2.6, 8.122], [2.998, 0.434, 12.827], [3.126, 5.135, 11.328], [7.269, 4.535, 10.484], [5.439, 8.671, 7.616], [9.837, 8.233, 11.617], [3.94, 5.146, 5.094], [1.858, 6.798, 5.504], [2.842, 5.614, 9.806], [4.308, 0.776, 5.793], [6.022, 5.535, 10.661], [0.316, 9.198, 12.454], [6.03, 9.64, 8.767], [7.02, 7.79, 5.71], [5.533, 8.957, 11.858], [3.85, 1.541, 11.998], [7.302, 1.797, 8.179], [10.011, 8.417, 9.981], [4.41, 7.724, 5.349], [0.564, 7.515, 6.18], [6.913, 8.34, 11.292], [9.622, 7.086, 5.552], [4.414, 2.258, 5.044], [3.101, 2.355, 10.824], [1.506, 1.059, 12.939], [1.221, 1.483, 8.666], [6.127, 2.892, 8.22], [3.434, 6.524, 5.83], [4.746, 5.061, 11.559], [3.928, 3.719, 7.167], [5.436, 10.142, 5.436], [4.317, 1.161, 7.385], [8.194, 6.815, 6.304], [3.628, 3.622, 5.578], [8.135, 2.38, 6.895], [2.36, 6.09, 12.402], [0.884, 2.815, 6.162], [3.536, 6.479, 7.44], [10.157, 1.474, 8.986], [1.424, 10.497, 6.242], [8.848, 4.271, 8.408], [2.868, 0.084, 5.505], [5.616, 8.594, 6.0], [9.622, 3.473, 10.734], [0.703, 9.109, 5.923], [6.736, 6.76, 11.408], [2.48, 3.675, 11.501], [4.836, 10.233, 9.716], [10.112, 3.799, 6.074], [4.081, 2.769, 9.632], [3.9, 6.553, 9.006], [1.507, 2.741, 7.679], [5.409, 5.961, 9.212], [8.316, 8.651, 12.024], [4.264, 9.186, 10.846], [3.835, 7.923, 9.91], [10.002, 2.438, 20.701], [9.348, 7.87, 20.419], [9.719, -0.266, 23.415], [7.972, 9.117, 23.128], [-0.051, 2.279, 18.007], [6.22, 8.795, 24.939], [7.97, 6.394, 22.936], [7.967, 1.144, 22.928], [9.505, 9.293, 19.158], [2.463, 2.396, 20.43], [2.741, 9.86, 16.926], [4.468, 7.648, 24.517], [1.054, 4.597, 19.174], [6.186, 2.502, 21.074], [0.968, 7.65, 24.52], [0.968, 3.871, 23.13], [2.214, 6.192, 14.968], [4.468, 9.118, 23.125], [7.968, 2.395, 24.514], [4.345, 0.084, 19.314], [7.969, 3.869, 23.128], [6.175, 0.01, 21.229], [9.73, 4.037, 19.51], [2.72, 1.103, 24.884], [2.723, 6.354, 24.893], [6.182, 1.01, 17.718], [6.219, 4.983, 23.419], [4.918, 8.371, 18.281], [2.936, 9.191, 18.885], [3.097, 7.903, 20.341], [4.466, 3.87, 23.129], [6.215, 6.355, 24.887], [6.218, 1.103, 24.882], [2.76, 0.053, 21.337], [3.132, 5.093, 21.185], [4.465, 6.395, 22.933], [6.146, 3.899, 17.406], [4.466, 1.144, 22.928], [9.715, 1.102, 24.887], [0.968, 9.119, 23.127], [2.718, -0.266, 23.413], [0.965, 6.397, 22.938], [3.519, 0.193, 14.322], [6.241, 3.993, 19.657], [7.97, 7.647, 24.519], [6.235, 6.9, 17.936], [2.717, 8.796, 24.94], [0.965, 1.146, 22.93], [4.467, 2.395, 24.514], [9.72, 8.794, 24.943], [9.716, 6.352, 24.896], [4.462, 6.663, 20.889], [9.718, 4.985, 23.422], [0.996, 0.956, 20.849], [0.967, 2.397, 24.516], [6.22, -0.268, 23.412], [2.717, 4.985, 23.421], [4.368, 1.418, 20.81], [0.997, -0.485, 19.287], [3.771, 2.06, 16.443], [9.688, -0.239, 17.117], [8.062, 1.499, 20.842], [7.956, 6.614, 20.883], [2.885, 4.144, 19.492], [6.218, 3.543, 24.942], [6.222, 5.241, 21.312], [4.798, 5.636, 19.102], [9.338, 5.104, 21.134], [8.653, 2.124, 15.833], [9.718, 3.542, 24.944], [6.203, 9.584, 19.408], [2.716, 3.543, 24.944], [2.981, 4.588, 17.283], [8.013, 0.148, 19.36], [9.624, 4.881, 17.325], [7.131, 1.158, 12.848], [7.531, 8.396, 18.356], [7.631, 6.606, 16.338], [2.825, 0.674, 15.88], [7.541, 0.872, 14.499], [4.837, 6.5, 16.312], [1.227, 1.406, 15.663], [4.573, 2.86, 19.153], [-0.317, 6.617, 14.939], [6.204, 7.8, 20.562], [0.878, 6.008, 13.571], [0.498, 4.411, 13.559], [6.266, 2.132, 15.216], [9.365, 6.432, 16.594], [6.887, 9.938, 15.06], [3.13, 6.168, 16.573], [9.694, -0.023, 21.234], [10.248, 6.776, 12.292], [7.945, 2.983, 19.349], [10.441, 0.349, 12.855], [9.459, 0.481, 14.269], [7.546, 5.679, 19.074], [-0.407, 1.37, 16.584], [5.56, 2.336, 16.86], [9.555, 0.955, 11.515], [9.999, 7.65, 17.663], [2.438, 7.326, 17.663]]}, "run_times": ["melt and quench of 2 cells with the learned potential PET-MAD, 64 runs (174 atoms): 3,781 to 7,024 s each on 4 vCPUs (AMD EPYC, Intel Xeon).", "r²SCAN relaxation, 128 runs (174 atoms): 132 to 1,080 s each on 16 vCPUs (AMD EPYC, Intel Xeon).", "HSE06 single point, 3 runs (174 atoms): 662 to 1,084 s each on 16 vCPUs (AMD EPYC, Intel Xeon)."]}